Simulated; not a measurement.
{"formula": "Nb14RhPt", "space_group": "Cmmm", "property": "electric field gradients and quadrupole couplings", "method": {"name": "r²SCAN", "program": "dft", "known_error": "These runs use's own PAW data, which differ from the ground state's."}, "notes": ["The gradients are for atoms at rest. Vzz is the tensor's principal value of largest size. A coupling is the size of eQVzz/h, for the isotope's tabulated quadrupole moment Q (Stone, IAEA, INDC(NDS)-0833, 2021). A site's number counts its element's sites in the structure's order.", "Spin–orbit coupling is left out, which can move the gradients at and beside Pt. In our tests it moved some heavy elements' by next to nothing, and Bi's in Bi₂Se₃ by over half.", "We haven't compared a gradient at Pt with measurement, so the known error doesn't cover it."], "caution": "Some of these results are doubtful; see the notes after them.", "structure": {"cell": {"a": 6.608, "b": 9.301, "c": 9.101}, "sites": [["Nb", "2a", 0, 0, 0], ["Nb", "2b", 0.5, 0, 0], ["Nb", "4e", 0.25, 0.25, 0], ["Nb", "4f", 0.25, 0.25, 0.5], ["Nb", "8n", 0, 0.249, 0.2556], ["Nb", "8o", 0.2535, 0, 0.2549], ["Rh", "2c", 0.5, 0, 0.5], ["Pt", "2d", 0, 0, 0.5]], "relaxed_in": "r²SCAN", "starting_structure": "a calculated one from the Alexandria database"}, "values": {"sites": {"Nb1": {"Vzz_1e21_V_per_m2": 1.03, "asymmetry": 0.64, "isotope": "93Nb", "quadrupole_coupling_size_MHz": 7.95, "highest_NQR_line_MHz": 1.28}, "Nb2": {"Vzz_1e21_V_per_m2": 0.95, "asymmetry": 0.49, "isotope": "93Nb", "quadrupole_coupling_size_MHz": 7.35, "highest_NQR_line_MHz": 1.2}, "Nb3": {"Vzz_1e21_V_per_m2": 0.63, "asymmetry": 0.67, "isotope": "93Nb", "quadrupole_coupling_size_MHz": 4.88, "highest_NQR_line_MHz": 0.783}, "Nb4": {"Vzz_1e21_V_per_m2": -1.73, "asymmetry": 0.41, "isotope": "93Nb", "quadrupole_coupling_size_MHz": 13.4, "highest_NQR_line_MHz": 2.19}, "Nb5": {"Vzz_1e21_V_per_m2": -4.44, "asymmetry": 0.77, "isotope": "93Nb", "quadrupole_coupling_size_MHz": 34.3, "highest_NQR_line_MHz": 5.44}, "Nb6": {"Vzz_1e21_V_per_m2": 1.01, "asymmetry": 0.99, "isotope": "93Nb", "quadrupole_coupling_size_MHz": 7.84, "highest_NQR_line_MHz": 1.2}, "Rh": {"Vzz_1e21_V_per_m2": 9.48, "asymmetry": 0.46}, "Pt": {"Vzz_1e21_V_per_m2": 20.4, "asymmetry": 0.47, "Vzz_axis": "along a"}}}, "ground_state": {"method": "r²SCAN", "program": "dft", "energy_above_hull_meV_per_atom": 35, "magnetic_order": "none"}, "notes_on_the_results": {"notes": ["By Löwdin's projections in the DFT code, Pt's d orbitals hold 8.78 electrons, and dxy + dx²−y² − (dxz + dyz)/2 − dz² is −0.04, with z along the axis of Vzz. These counts move charge from anions to cations, so they compare only between sites with like neighbours, and to about 0.03 electron. A positive imbalance makes Vzz more positive, but uneven p orbitals, which aren't counted, often outweigh it.", "The gradient at Pt is what is left of large parts that cancel.", "At Nb1, Nb2, Nb3, Nb4, Nb5, Nb6 and Rh, a coarser mesh of k-points may change the gradient by up to a quarter, or by 0.04 × 10²¹ V/m² where it is small.", "Where the asymmetry is near 1, Vzz's sign and axis say little."]}, "run_times": {"this_property": ["r²SCAN single point with electric field gradients (16 atoms, 847 k-points): 3.1 min on 4 vCPUs (Intel Xeon).", "r²SCAN single point with electric field gradients on a coarser k-mesh as a check (16 atoms, 360 k-points): 68 s on 4 vCPUs (Intel Xeon).", "r²SCAN single point (16 atoms, 800 k-points): 63 s on 16 vCPUs (Intel Xeon).", "Together these used 34 vCPU-minutes."]}}